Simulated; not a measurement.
{"formula": "Ni8GaP2", "space_group": "P-1", "property": "Bader charges", "method": {"name": "r²SCAN, with Bader's analysis of the density", "program": "our DFT code", "known_error": "In our tests on over 100 crystals, our DFT code's and VASP's mean charges of an element differed by 0.01 e in the median, and by about 0.3 e at most, in perchlorates, where our DFT code's match a calculation with all the electrons."}, "notes": ["Sites are numbered by element in the order of the structure's list, and are given only where an element's atoms differ by 0.05 e or more.", "A Bader charge is not an oxidation state: in a salt it's usually smaller, and in an alloy it also counts how the atoms share the space.", "Our own script averages the atoms' charges, and gives any maximum of the density on a bond between two like atoms of a non-metal or metalloid to those atoms.", "Electrons between the atoms, as in an electride, count as an atom's unless the density has a maximum there."], "values": {"mean_charges_e": {"Ni": 0.03, "Ga": 0.4, "P": -0.32}, "charges_of_unlike_sites_e": {"Ni1": 0.07, "Ni2": 0.02, "Ni3": -0.02, "Ni4": 0.05}, "mean_basin_volumes_Å3": {"Ni": 10.5, "Ga": 11.7, "P": 12.2}}, "structure": {"cell": {"a": 4.325, "b": 4.91, "c": 6.421, "alpha": 109.91, "beta": 104.7, "gamma": 97.61}, "sites": [["Ni", "2i", 0.1496, 0.8997, 0.3572], ["Ni", "2i", 0.2043, 0.4249, 0.3762], ["Ni", "2i", 0.2485, 0.5794, 0.9752], ["Ni", "2i", 0.3856, 0.8986, 0.7664], ["Ga", "1a", 0, 0, 0], ["P", "2i", 0.3831, 0.3116, 0.6801]], "relaxed_in": "r²SCAN", "starting_structure": "a calculated one from the Alexandria database"}, "ground_state": {"method": "r²SCAN", "program": "our DFT code", "energy_above_hull_meV_per_atom": 63, "magnetic_order": "none"}, "run_times": {"this_property": ["Our DFT code, r²SCAN single point with Bader charges (11 atoms, 784 k-points): 47 s on 16 vCPUs (AMD EPYC)."]}}